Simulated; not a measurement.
{"formula": "Zn7P10", "space_group": "Fdd2", "property": "point defect", "of": {"defect": "Se on P's site", "site": ["P", "16b", 0.0798, 0.2482, 0.2149]}, "method": {"name": "r²SCAN supercell at one k-point, searched from several starting structures in PBEsol, corrected for its size, and set against HSE06's band edges", "program": "VASP 6.6.1, with our DFT code for the band edges and the permittivity, and pydefect 0.10.1 for the correction"}, "notes": ["Only the nearest neighbours are listed, so longer bonds may be left out.", "The remaining notes are on the crystal's structure and ground state.", "The gap in r²SCAN is typically 20 to 30% too narrow, by our tests."], "caution": "Some of these results are doubtful; see the notes after them.", "structure": {"cell": {"a": 21.507, "b": 26.074, "c": 4.36}, "sites": [["Zn", "8a", 0, 0, 0], ["Zn", "16b", 0.0002, 0.2019, 0.4709], ["Zn", "16b", 0.1117, 0.2896, 0.6666], ["Zn", "16b", 0.1204, 0.4226, 0.2698], ["P", "16b", 0.036, 0.1376, 0.821], ["P", "16b", 0.0416, 0.0611, 0.6375], ["P", "16b", 0.0439, 0.4402, 0.8615], ["P", "16b", 0.0497, 0.3696, 0.5967], ["P", "16b", 0.0798, 0.2482, 0.2149]], "relaxed_in": "r²SCAN", "starting_structure": "a calculated one from the Materials Cloud three-dimensional crystals database, as copied in the data set Massive Atomic Diversity"}, "values": {"host_band_gap_eV": 2.12, "stable_charges": [1, 0], "further_charges_may_be_stable": true, "transition_levels": [{"charges": "+1/0", "above_valence_band_eV": 2.1, "below_conduction_band_eV": 0.02, "kind": "shallow donor"}], "formation_energy_with_fermi_level_at_valence_band_top_eV": {"+1": -0.81, "0": 1.28}, "formation_energy_with_fermi_level_in_mid_gap_eV": 0.24, "growth_for_these_energies": {"favours_the_defect": "most", "chemical_potentials_from_elements_at_0_K_eV": {"Se": -1.51, "P": -0.4}, "in_equilibrium_with": ["the phases into which the crystal would decompose, in its place", "solid ZnP₂ from the Materials Project", "solid Zn₃P₂ from the Materials Project", "solid ZnSe from the Materials Project"]}}, "ground_state": {"method": "r²SCAN", "program": "our DFT code", "energy_above_hull_meV_per_atom": 71, "magnetic_order": "none"}, "notes_on_the_results": {"notes": ["Charges from +1 to −1 were calculated, in a supercell of 102 atoms whose images lie 12.6 Å apart. There, at one mean-value k-point, away from Γ, VASP relaxed twelve defect structures with PBEsol, and then, with r²SCAN, the best at each charge that the defect held. A relaxation stops, often at its first step in the second functional, once it is predicted to gain under 4 meV more in the first or 8 meV in the second, and that gain is counted. One that runs out of steps may have up to 50 meV left. The size correction (after Kumagai and Oba) uses a static permittivity of 18 to 20 by axis. Of three sites it is on the one that is lowest at a charge of +1, by 1.23 and 1.25 eV in PBEsol. Its other charges were started only there, and on another site its levels may differ. Of the five sites that P has, only three were calculated.", "Aligned by the mean electrostatic potential, HSE06's valence-band top lies 0.28 eV below r²SCAN's, and its conduction-band bottom 0.14 eV above r²SCAN's, whose gap is 1.69 eV with the supercell's settings. Unless it is said below, a deep level stays put while those edges move, so its depth changes by that edge's shift.", "The level (+1/0) is shallow: no deeper state of its electron was found by a search that began in PBEsol, and a hydrogen-like model with a calculated band mass of 0.44 free-electron masses binds it by roughly 0.017 eV.", "At a charge of +1, it has 4 Zn at 2.47 to 2.58 Å, where P had 5 Zn at 2.35 to 2.71 Å (of which 1 Zn is now 3.43 Å away).", "These energies put the crystal 71 meV per atom above its competing phases of other formulas, so it is taken as level with them, which narrows the chemical potentials' range or fixes them.", "At a charge of −1 the extra electrons spread widely from each of the search's usual starting structures that settled in PBEsol, whose conduction band lies too low. So four distorted starting structures were relaxed again at a k-point where that band lies 0.08 eV higher. None gave a settled structure with those electrons localised in the gap. A DX centre isn't ruled out.", "With the Fermi level less than 0.81 eV above the valence-band top its energy is below zero, so it would form until it had pushed the Fermi level back. No growth is in equilibrium with so unstable a crystal. Its own atoms' chemical potentials are on average 0.07 eV higher than those that are used, and one element's may be many times that, which would shift the formation energies, but not the levels."], "on_the_method": {"known_error": "Twenty donors' levels were 0.15 eV from measured ones on average, but the seven deeper than 0.1 eV were 0.4 off and the worst 1.4; formation energies were 0.5 eV off for Schottky and Frenkel pairs, nearly all in halides, and a like calculation of neutral oxygen vacancies was 0.8 eV off."}}, "run_times": {"this_property": ["Our DFT code, r²SCAN single point (34 atoms, 24 k-points): 27 s on 4 vCPUs (AMD EPYC).", "Our DFT code, HSE06 single point with band energies (34 atoms, 24 k-points, bands at 4 k-points): 5.6 min on 32 vCPUs (AMD EPYC).", "Our DFT code, r²SCAN single point with band energies (34 atoms, 40 k-points, bands at 4 k-points): 17 s on 16 vCPUs (AMD EPYC).", "Our DFT code, r²SCAN DFPT Γ-point phonons, permittivity and Born charges with their ground state (34 atoms, 36 k-points, 243-point k-mesh for the density and further k-points of its own for the field's response): 6.6 min on 16 vCPUs (AMD EPYC).", "pydefect, finite-size charge corrections, 12 runs: 2 s each on 4 vCPUs (AMD EPYC), summing to 24 s.", "Its runs, timed or not, include those on the perfect crystal, and any on an element, but not those behind its hull of competing phases."]}}